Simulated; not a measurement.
{"formula": "KSrNpBr6", "space_group": "P-31c", "property": "band gap", "method": {"name": "HSE06, without phonons or spin–orbit coupling", "program": "dft", "known_error": "We have no test on such magnets, and in our tests on four magnetic dioxides of actinides HSE06 missed the measured gap by 0.3 eV on average."}, "notes": ["Whether the gap is direct is judged in the zone of the magnetic cell, which is twice as large as the crystal's primitive cell and folds its bands.", "Spin–orbit coupling, which is left out, splits a partly filled f shell, and may change this gap markedly.", "The remaining notes are on the crystal's structure and ground state.", "A partly filled 5f shell has several states in r²SCAN, and a calculation can end in one that is up to 0.1 eV per atom above the lowest, with another gap and another ranking of the magnetic orders.", "The ground state's moments on neptunium are the spins alone, without the orbital moments that spin–orbit coupling brings. The real moments on neptunium, and their order, may be quite different, or they may vanish.", "r²SCAN puts the filled 5f levels of neptunium too high and the empty ones too low, so the real gap may be much wider than r²SCAN's, as it was by 1.5 to 2 eV in our tests of three dioxides.", "r²SCAN+rVV10 can choose the wrong magnetic order, or give one to a crystal that really has none."], "caution": "The crystal's structure or ground state is in some doubt; see the notes after the results.", "structure": {"cell": {"a": 7.71, "c": 13.308}, "sites": [["K", "2b", 0, 0, 0], ["Sr", "2c", "1/3", "2/3", 0.25], ["Np", "2d", "2/3", "1/3", 0.25], ["Br", "12i", 0.0134, 0.3672, 0.6268]], "relaxed_in": "r²SCAN+rVV10", "starting_structure": "a calculated one from the Alexandria database"}, "values": {"band_gap_eV": 3.8, "gap_type": "direct", "least_direct_gap_eV": 3.8, "band_gap_with_spin_orbit_eV": null}, "ground_state": {"method": "r²SCAN+rVV10", "program": "dft", "energy_above_hull_meV_per_atom": 65, "band_gap_eV": 1.95, "band_gap_with_spin_orbit_eV": 1.87, "magnetic_order": "antiferromagnetic"}, "notes_on_the_results": {"notes": ["HSE06 with spin–orbit coupling isn't set up here for magnets. The change that the coupling makes in r²SCAN+rVV10 would leave a gap of 3.72 eV, but what it does to this partly filled shell there needn't hold in HSE06.", "The remaining notes are on the crystal's structure and ground state.", "In its magnetic order, a distortion strains the crystal by up to 0.5% and shifts atoms by up to 0.02 Å, which is averaged out in the structure that is given."]}, "run_times": {"this_property": ["HSE06 single point with band energies, 2 runs (36 atoms, 4 k-points, bands at 6 k-points, spin-polarised): 64 min to 3.5 h each on 32 vCPUs (Intel Xeon).", "PBEsol+U single point, 2 runs (36 atoms, 2 k-points, spin-polarised): 45 s to 2.6 min each on 4 vCPUs (Intel Xeon).", "PBEsol+U single point (36 atoms, 2 k-points, spin-polarised): 2.0 min on 16 vCPUs (Intel Xeon).", "PBEsol+U search for the lowest filling of the orbitals (36 atoms, 2 k-points, spin-polarised, light settings): 10 min on 4 vCPUs (Intel Xeon).", "Together these used 148 vCPU-hours."]}}